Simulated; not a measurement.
{"material": "amorphous SiO₂/largely crystalline HfO₂ with an oxide layer of 50% C and 50% Gd", "family": "dipole layers between amorphous silica and largely crystalline hafnia", "design": {"dopant": "Gd", "codopant": "C", "share": 50}, "added_cations_1e14_per_cm2": {"C": 3.63, "Gd": 3.63}, "method": "Learned potentials made this structure. NEP89 quenched the two films, and PET-MAD relaxed them, and then, with every mass set to 25 u, melted the middle of the stack at 5000 K, held it at 3200 K for 4.5 ps, cooled it to 1400 K in 9 ps and then to 100 K, and relaxed it. r²SCAN in VASP at 420 eV (PAW, Γ point, dipole correction) then relaxed it for up to 12 steps, towards 0.12 eV/Å. Atoms tagged 0 stayed where the potentials put them, and those tagged 2 moved as one body. A threshold shift is the vacuum step of a blank, which is the same stack with a layer of HfO₂, less this stack's. The learned potential is poor for open 4f shells, so it melted Y in place of Gd, and only the DFT relaxation tells the two apart. There Gd is trivalent, with its 4f electrons held in the core, so their levels are left out of the gap. In trials with C alone, no chain of bonds joined the silica to the hafnia in 12 of 16 cells. The shift of such a cell is that of two separate faces with the oxide between them, and not of a bonded gate stack. About half of the carbon was free CO₂. Our DFT code has no PAW file of Eu, Gd or Yb with 4f in the core, so VASP calculated these cells. The undoped ones are our DFT code's.", "check_against_measurements": "This method missed its check: for six elements, differences between mean shifts were 0.32 V off, where 0.25 was allowed and predicting no change gives 0.44. That supports a large change's direction, and not its size. The other quantities are unchecked. No measured shift was compared for C. Measured with Gd alone, in other stacks: about −0.35 V from a cap of unknown dose, though +0.11 V without the gate's silicon overlayer (Caraveo-Frescas et al., Applied Physics Letters, 2012).", "limits": "There is no silicon channel, gate metal or fixed charge, and the layer was put at the interface by hand. The potentials have no explicit long-range electrostatics. PET-MAD's energies favour large dipoles more than r²SCAN's do, so it probably exaggerates differences between layers. The slab's free faces can set its gap. The melt's height is fixed by an assumed volume for each oxide, which the added thickness mostly repeats.", "note": "This is one small glass. Its step scatters from glass to glass by 0.6 to 1.2 V, depending on the layer, so only the mean of many is a prediction. A state's shares are of its weight inside VASP's PAW spheres, and another division would give other shares.", "zero_of_the_shifts": "The blank only adds HfO₂ to HfO₂, which should shift nothing, yet its vacuum step lies 0.26 ± 0.05 V from that of the stack with no layer, for an unknown cause. So the zero of these shifts is unsure by about that much, and those from the blank were mostly more negative than the measured ones.", "threshold_shift_of_all_cells_V": {"mean": -0.53, "standard_error": 0.09, "cells": 125, "mean_from_the_stack_with_no_layer": -0.276}, "r2SCAN": {"vacuum_step_hafnia_less_silica_eV": -0.988, "slab_gap_eV": 4.506, "highest_filled_state_shares": {"Si": 0.0, "O": 0.94, "Hf": 0.05, "C": 0.0, "Gd": 0.0}, "lowest_empty_state_shares": {"Si": 0.0, "O": 0.15, "Hf": 0.81, "C": 0.01, "Gd": 0.04}, "threshold_shift_V": -1.034, "largest_force_left_eV_per_angstrom": 0.175, "dopants": {"C": {"effective_coordination_number": 2.65, "oxygen_bond_angstrom": 1.251, "share_of_its_oxygens_on_Si": 0.18, "share_of_its_oxygens_on_Hf": 0.36}, "Gd": {"effective_coordination_number": 5.05, "oxygen_bond_angstrom": 2.249, "share_of_its_oxygens_on_Si": 0.45, "share_of_its_oxygens_on_Hf": 0.55}}, "Si_O_Si_bridges": 42, "oxygens_on_one_Si": 12, "O_O_bonds": 0}, "structure_from_the_learned_potentials": {"cell_angstrom": [10.5, 10.5, 30.0], "elements": "Si O Si O Si O Si Si O O O Si O Si O O O Si O O O O Si O Si O O O O Si O O O O O O Si Si Si Si Si O O O O O Si O O O O O O O O O Si O O O Si Si O O O Si O Si O O Si Si O O Hf Hf O O Hf O Hf O O O O Hf Hf O Hf O Hf O O Hf O O O O O Hf O Hf O O O O Hf O O O O Hf O O Hf O O Hf Hf O O Hf O Hf Hf O Hf O O O Hf O O O Hf O O O O O O Hf Hf O O C O O O O O Gd Gd O O C O O O Gd O C Gd O C O", "tags": "0101000011111101111111011001100100101110100001111000001000010100110100101212211221211221122211122111212111112212111122111222121212212212221212221111111111111111111111", "positions_angstrom": [[3.743, 9.258, 7.378], [5.413, 3.036, 11.147], [0.996, 9.025, 6.537], [7.312, 9.466, 13.948], [5.669, 6.847, 7.544], [3.729, 0.395, 7.592], [1.188, 6.043, 6.217], [9.689, 3.949, 5.986], [9.659, 4.429, 17.793], [1.921, 7.832, 12.516], [0.532, 2.806, 11.894], [8.731, 0.928, 9.401], [0.444, 7.856, 10.169], [1.34, 3.957, 11.1], [6.398, 7.084, 8.97], [5.192, 4.934, 12.961], [9.591, 5.59, 15.888], [5.638, 4.663, 11.426], [0.317, 4.549, 9.974], [8.983, 9.866, 9.824], [5.392, 3.096, 14.964], [8.584, 3.625, 16.06], [3.985, 4.706, 6.339], [8.622, 3.642, 12.664], [8.514, 2.155, 16.887], [5.349, 4.508, 5.413], [6.988, 3.467, 7.247], [8.884, 1.839, 10.706], [1.984, 10.434, 13.038], [10.188, 5.199, 8.652], [9.614, 4.097, 7.613], [10.2, 9.283, 12.115], [8.946, 6.193, 8.936], [3.477, 3.138, 6.577], [4.545, 5.026, 10.241], [4.702, 2.614, 8.659], [5.747, 2.286, 16.362], [5.386, 4.732, 14.597], [4.237, 3.4, 10.017], [4.295, 1.884, 7.274], [9.455, 2.38, 12.154], [2.595, 9.152, 6.229], [4.532, 5.652, 7.589], [8.241, 4.316, 5.281], [0.747, 9.041, 8.148], [2.653, 3.25, 10.389], [1.198, 6.426, 13.024], [8.285, 7.675, 10.898], [9.002, 9.468, 18.679], [8.18, 1.117, 6.242], [0.695, 7.567, 5.87], [9.844, 1.242, 8.252], [0.072, 10.287, 6.049], [0.232, 5.026, 5.4], [5.419, 9.975, 12.713], [2.716, 5.594, 5.814], [6.854, 4.629, 6.095], [5.634, 1.477, 6.462], [7.288, 1.22, 8.653], [10.109, 6.528, 12.995], [9.772, 1.103, 6.6], [9.57, 8.644, 10.71], [5.046, 8.304, 7.042], [3.22, 8.6, 8.771], [7.036, 5.439, 10.979], [7.64, 6.543, 9.898], [6.85, 6.189, 6.605], [1.68, 8.744, 9.406], [0.929, 5.877, 7.828], [10.278, 2.436, 5.802], [1.355, 9.262, 12.064], [7.044, 1.832, 7.157], [4.45, 8.349, 21.04], [3.115, 3.052, 22.707], [8.135, 9.906, 20.635], [1.867, 6.544, 24.293], [5.97, 4.799, 24.717], [1.947, 8.391, 20.795], [3.032, 10.209, 17.046], [0.72, 4.795, 24.719], [1.867, 3.047, 24.293], [4.068, 1.369, 21.121], [8.365, 3.046, 22.707], [6.439, 10.271, 19.879], [3.626, 3.356, 19.09], [9.778, 8.295, 23.189], [7.117, 3.047, 24.294], [4.467, 4.899, 21.096], [2.526, 2.867, 20.647], [0.722, 8.295, 24.713], [4.529, 8.299, 23.189], [5.644, 10.048, 22.903], [6.712, 5.535, 14.904], [3.163, 10.154, 20.618], [1.924, 4.993, 20.644], [0.722, 1.297, 24.716], [8.364, 6.55, 22.706], [9.663, 8.387, 21.02], [4.106, 5.213, 15.536], [2.687, 6.445, 16.199], [3.163, 4.8, 24.665], [8.511, 6.464, 20.561], [0.393, 6.543, 22.903], [7.165, 7.948, 20.532], [9.91, 6.635, 19.108], [1.97, 6.847, 18.768], [0.596, 8.273, 19.395], [1.103, 9.779, 14.987], [0.395, 3.047, 22.903], [3.113, 10.046, 22.705], [7.394, 5.127, 19.62], [9.78, 4.795, 23.19], [9.517, 4.704, 21.065], [4.785, 6.52, 19.089], [5.515, 4.338, 19.418], [3.136, 0.132, 14.898], [8.414, 1.3, 24.665], [1.866, 10.045, 24.29], [5.639, 8.474, 19.303], [1.299, 9.658, 18.18], [8.883, 8.959, 16.506], [9.78, 1.298, 23.189], [5.971, 1.297, 24.718], [7.115, 6.548, 24.292], [8.349, 3.073, 20.416], [3.164, 8.297, 24.664], [3.245, 6.577, 20.51], [3.163, 1.299, 24.658], [1.671, 0.942, 20.36], [8.411, 4.798, 24.662], [4.529, 4.798, 23.19], [6.461, 2.867, 20.344], [8.414, 8.298, 24.665], [8.363, 10.049, 22.708], [0.798, 5.076, 18.932], [5.643, 3.048, 22.904], [3.114, 6.548, 22.706], [5.972, 8.3, 24.716], [1.966, 1.468, 17.21], [0.391, 10.046, 22.903], [7.132, 8.542, 17.784], [4.531, 1.297, 23.187], [7.117, 10.047, 24.294], [5.643, 6.549, 22.902], [7.164, 1.506, 16.268], [9.314, 4.621, 16.608], [4.557, 1.254, 16.705], [3.231, 8.298, 16.427], [5.658, 3.474, 17.484], [9.729, 1.217, 16.439], [9.197, 1.212, 20.889], [8.57, 5.324, 13.858], [9.474, 10.319, 14.756], [0.823, 3.103, 19.413], [1.92, 9.785, 10.632], [2.089, 10.274, 14.342], [1.754, 5.174, 12.109], [8.59, 2.216, 18.494], [4.018, 9.73, 18.778], [3.213, 3.16, 17.0], [1.831, 4.853, 17.188], [6.356, 9.732, 13.324], [0.284, 1.161, 18.56], [1.704, 6.313, 14.564], [8.314, 8.977, 17.613], [9.394, 1.224, 13.274]]}, "structure_after_r2SCAN": {"cell_angstrom": [10.5, 10.5, 30.0], "elements": "Si O Si O Si O Si Si O O O Si O Si O O O Si O O O O Si O Si O O O O Si O O O O O O Si Si Si Si Si O O O O O Si O O O O O O O O O Si O O O Si Si O O O Si O Si O O Si Si O O Hf Hf O O Hf O Hf O O O O Hf Hf O Hf O Hf O O Hf O O O O O Hf O Hf O O O O Hf O O O O Hf O O Hf O O Hf Hf O O Hf O Hf Hf O Hf O O O Hf O O O Hf O O O O O O Hf Hf O O C O O O O O Gd Gd O O C O O O Gd O C Gd O C O", "tags": "0101000011111101111111011001100100101110100001111000001000010100110100101212211221211221122211122111212111112212111122111222121212212212221212221111111111111111111111", "positions_angstrom": [[3.743, 9.258, 7.378], [5.476, 3.027, 11.122], [0.996, 9.025, 6.537], [7.607, 9.339, 13.772], [5.669, 6.847, 7.544], [3.729, 0.395, 7.592], [1.188, 6.043, 6.217], [9.689, 3.949, 5.986], [10.139, 4.269, 17.729], [2.149, 7.909, 12.408], [0.586, 2.882, 11.903], [8.739, 0.959, 9.408], [0.493, 7.872, 10.174], [1.404, 3.998, 11.074], [6.398, 7.084, 8.97], [5.324, 4.958, 12.914], [10.037, 5.623, 15.938], [5.728, 4.651, 11.385], [0.351, 4.57, 9.965], [9.016, 9.916, 9.899], [5.738, 3.075, 14.802], [9.119, 3.607, 15.89], [3.985, 4.706, 6.339], [8.673, 3.72, 12.607], [9.029, 2.062, 16.596], [5.349, 4.508, 5.413], [6.988, 3.467, 7.247], [8.927, 1.948, 10.643], [2.039, 10.506, 13.006], [10.188, 5.199, 8.652], [9.614, 4.097, 7.613], [10.326, 9.281, 12.129], [8.946, 6.193, 8.936], [3.477, 3.138, 6.577], [4.592, 5.016, 10.236], [4.702, 2.614, 8.659], [6.258, 2.183, 16.107], [5.692, 4.724, 14.502], [4.276, 3.394, 10.024], [4.295, 1.884, 7.274], [9.496, 2.449, 12.103], [2.595, 9.152, 6.229], [4.532, 5.652, 7.589], [8.241, 4.316, 5.281], [0.747, 9.041, 8.148], [2.692, 3.247, 10.371], [1.48, 6.493, 12.98], [8.34, 7.687, 10.896], [9.592, 9.374, 18.402], [8.18, 1.117, 6.242], [0.695, 7.567, 5.87], [9.844, 1.242, 8.252], [0.072, 10.287, 6.049], [0.232, 5.026, 5.4], [5.807, 9.715, 12.332], [2.716, 5.594, 5.814], [6.854, 4.629, 6.095], [5.634, 1.477, 6.462], [7.288, 1.22, 8.653], [10.392, 6.652, 13.02], [9.772, 1.103, 6.6], [9.628, 8.663, 10.73], [5.046, 8.304, 7.042], [3.22, 8.6, 8.771], [7.096, 5.427, 10.913], [7.662, 6.566, 9.889], [6.85, 6.189, 6.605], [1.694, 8.767, 9.394], [0.929, 5.877, 7.828], [10.278, 2.436, 5.802], [1.492, 9.318, 12.011], [7.044, 1.832, 7.157], [5.072, 8.25, 20.745], [3.751, 2.956, 22.389], [8.732, 9.813, 20.339], [2.503, 6.448, 23.975], [6.606, 4.703, 24.399], [2.582, 8.246, 20.506], [3.608, 10.094, 16.792], [1.356, 4.699, 24.401], [2.503, 2.95, 23.975], [4.679, 1.259, 20.806], [9.001, 2.95, 22.389], [7.04, 10.172, 19.586], [4.222, 3.282, 18.811], [10.414, 8.198, 22.871], [7.753, 2.951, 23.976], [5.097, 4.804, 20.8], [3.148, 2.741, 20.367], [1.358, 8.199, 24.395], [5.165, 8.202, 22.871], [6.28, 9.952, 22.585], [6.997, 5.567, 14.786], [3.755, 10.052, 20.318], [2.56, 4.892, 20.379], [1.358, 1.201, 24.398], [9.0, 6.454, 22.388], [10.28, 8.3, 20.736], [4.452, 5.149, 15.494], [3.06, 6.403, 16.138], [3.799, 4.704, 24.347], [9.094, 6.376, 20.274], [1.029, 6.447, 22.585], [7.78, 7.87, 20.233], [10.492, 6.554, 18.847], [2.535, 6.726, 18.448], [1.197, 8.159, 19.152], [1.565, 9.681, 15.023], [1.031, 2.951, 22.585], [3.749, 9.95, 22.387], [7.972, 5.042, 19.373], [10.416, 4.699, 22.872], [10.169, 4.622, 20.724], [5.376, 6.433, 18.81], [6.12, 4.225, 19.137], [3.604, -0.015, 14.604], [9.05, 1.204, 24.347], [2.502, 9.949, 23.972], [6.234, 8.392, 19.028], [1.938, 9.549, 18.002], [9.468, 8.83, 16.234], [10.416, 1.201, 22.871], [6.607, 1.201, 24.4], [7.751, 6.452, 23.974], [8.956, 2.983, 20.104], [3.8, 8.201, 24.346], [3.868, 6.47, 20.22], [3.799, 1.203, 24.34], [2.275, 0.841, 20.114], [9.047, 4.702, 24.344], [5.165, 4.702, 22.872], [7.077, 2.784, 20.065], [9.05, 8.201, 24.347], [8.999, 9.952, 22.39], [1.326, 4.947, 18.782], [6.279, 2.951, 22.586], [3.75, 6.451, 22.388], [6.608, 8.204, 24.398], [2.511, 1.32, 16.904], [1.027, 9.95, 22.585], [7.723, 8.411, 17.525], [5.167, 1.201, 22.869], [7.753, 9.951, 23.976], [6.279, 6.453, 22.584], [7.694, 1.463, 15.892], [9.8, 4.573, 16.562], [5.123, 1.092, 16.435], [3.796, 8.191, 16.219], [6.282, 3.336, 17.252], [10.261, 1.167, 16.121], [9.798, 1.122, 20.572], [8.926, 5.339, 13.915], [9.872, 10.212, 14.474], [1.428, 2.976, 19.171], [1.927, 9.879, 10.557], [2.441, 10.202, 14.258], [1.914, 5.23, 12.017], [9.078, 2.05, 18.203], [4.628, 9.631, 18.503], [3.698, 3.08, 16.718], [2.231, 4.698, 16.996], [6.7, 9.539, 13.046], [0.825, 1.034, 18.291], [2.095, 6.34, 14.469], [8.901, 8.857, 17.349], [9.433, 1.254, 13.159]]}, "run_times": ["melt and quench of 2 cells with the learned potential PET-MAD, 64 runs (166 atoms): 3,452 to 7,091 s each on 4 vCPUs (AMD EPYC).", "r²SCAN relaxation in VASP, 126 runs (166 atoms): 1,033 to 8,499 s each on 16 vCPUs (AMD EPYC, Intel Xeon).", "HSE06 single point in VASP, 4 runs (166 atoms): 1,476 to 3,916 s each on 16 vCPUs (AMD EPYC)."]}